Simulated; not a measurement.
{"formula": "YNi2B2C", "space_group": "I4/mmm", "property": "the elastic constants, and the bulk, shear and Young's moduli, in a hybrid", "method": {"name": "small strains in a hybrid, starting from the crystal as relaxed in B3LYP", "program": "dft", "run_in": "B3LYP", "as_run": ["The DFT code strained the relaxed crystal in B3LYP. Its stresses are corrected for a coarse k-mesh by runs of r²SCAN. r²SCAN has next to no gap there, so a second coarse mesh checks that correction. With unscreened exchange a metal's shear constants may be further off."], "in_general": "The crystal is strained slightly along each independent direction, in the hybrid that relaxed it and its own magnetic order. Each cell's atoms are relaxed on a coarse k-mesh, and r²SCAN's change of stress on a fine one corrects for that, except in a magnetic or correlated insulator, or where a strain nearly closes r²SCAN's gap. The moduli are Hill's means at 0 K. The DFT code relaxes the crystal and each strained cell's atoms, and gives the stresses. Our own scripts combine them and fit the constants."}, "caution": "Some of these results are doubtful; see the notes after them.", "structure": {"cell": {"a": 3.583, "c": 10.259}, "sites": [["Y", "2a", 0, 0, 0], ["Ni", "4d", 0, 0.5, 0.25], ["B", "4e", 0, 0, 0.3552], ["C", "2b", 0, 0, 0.5]], "relaxed_in": "B3LYP", "starting_structure": "a calculated one from the Materials Project"}, "values": {"bulk_modulus_in_GPa": 177, "shear_modulus_in_GPa": 70, "Young's_modulus_in_GPa": 186}, "notes_on_the_results": {"notes": ["The DFT code strained the relaxed crystal in B3LYP. Its stresses are corrected for a coarse k-mesh by runs of r²SCAN. r²SCAN has next to no gap there, so a second coarse mesh checks that correction. With unscreened exchange a metal's shear constants may be further off.", "Elastic constants in GPa (atoms relaxed under strains of about 2%, x along a and y in the plane of a and b): C₁₁ = 272, C₁₂ = 128, C₁₃ = 139, C₃₃ = 236, C₄₄ = 63.9, C₆₆ = 108.", "A polycrystal, by Hill's mean: bulk modulus 177 GPa, shear modulus 70.1 GPa, Young's modulus 186 GPa, Poisson's ratio 0.32.", "With 432 k-points on the coarse mesh in place of 243, the bulk and shear moduli are 176 and 67.5 GPa, and single strains' stiffnesses move by up to 15%.", "Held at B3LYP's lattice and not its own, and with its atoms relaxed, r²SCAN gives a bulk modulus of 175 GPa and a shear modulus of 71.4 GPa."], "on_the_method": {"caveats": ["With 432 k-points on the coarse mesh in place of 243, the bulk and shear moduli are 176 and 67.5 GPa, and single strains' stiffnesses move by up to 15%."]}}, "run_times": {"this_calculation": ["r²SCAN relaxation in a fixed cell for the elastic constants, 5 runs (6 atoms, 19×19×19 k-mesh): from 29 s to 89 s (both of those: 5 steps) on 16 vCPUs, summing to 5.3 min.", "B3LYP relaxation in a fixed cell for the elastic constants, 4 runs (6 atoms, 243 k-points): from 58 s (4 steps) to 3.0 min (5 steps) on 16 vCPUs, summing to 6.6 min.", "r²SCAN single point for the elastic constants, 8 runs (6 atoms): from 5 s (243 k-points) to 14 s (432 k-points) on 4 vCPUs (Intel Xeon), summing to 68 s.", "r²SCAN single point for the elastic constants, 4 runs (6 atoms, 19×19×19 k-mesh): 12 to 38 s each on 16 vCPUs, summing to 82 s.", "B3LYP single point for the elastic constants, 4 runs (6 atoms, 432 k-points): 63 s to 1.8 min each on 16 vCPUs, summing to 5.4 min.", "Together these used 5.1 vCPU-hours."]}}